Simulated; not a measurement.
{"formula": "Cs2NaErF6", "space_group": "Fm-3m", "property": "Seebeck coefficient against doping and temperature", "of": {"carriers": "holes"}, "method": {"name": "Boltzmann equation at a constant relaxation time, on HSE06's bands without spin–orbit coupling, as our own script fitted them to its levels and r²SCAN's", "program": "Our DFT code and BoltzTraP2 26.3.1", "known_error": "In our only tests with gaps over 1 eV in r²SCAN, on three oxides and TiCoSb, whose gaps reach 2.2 eV, it fell short of all 14 measured coefficients, typically by a third. Those tests were with spin–orbit coupling."}, "notes": ["BoltzTraP2 interpolated the bands from 46 k-points that symmetry leaves distinct, and misses further points near the edges by about 3 meV.", "Each mass is that of one parabolic band with as many holes and the same conductivity or Seebeck coefficient.", "While one sign of carrier conducts, the coefficient depends on how the relaxation time changes with energy, and not on its length. The second set of values has scattering in proportion to the density of states, which in doped crystals missed measurements by more, nearly always falling short, and sometimes had the wrong sign.", "Doping only moves the Fermi level in the static crystal's bands, which is crude at 10²¹ per cm³. Phonon drag and polarons are left out, and whether the crystal can be so doped or so heated isn't calculated.", "The remaining notes are on the crystal's structure and ground state.", "Er is calculated as trivalent, with its 4f electrons held in the core, so their moment and levels are left out. Its PAW file is pslibrary's, regenerated with an added f projector that was set by agreement with VASP.", "The gap in r²SCAN is usually too narrow, but the 4f levels that are left out, above all Pr's and Tb's, can really lie inside a wide gap, and make the real one narrower still."], "caution": "Some of these results are doubtful; see the notes after them.", "values": {"net_doping_per_cm3": [1e+18, 1e+19, 1e+20, 1e+21], "seebeck_coefficient_microvolt_per_K": {"300 K": [890, 691, 493, 296], "600 K": [946, 747, 549, 350], "900 K": [967, 769, 571, 372]}, "seebeck_coefficient_with_scattering_by_density_of_states_microvolt_per_K": {"300 K": [861, 663, 466, 274], "600 K": [944, 745, 547, 350], "900 K": [972, 774, 575, 377]}, "conductivity_over_relaxation_time_1e18_per_ohm_m_s": {"300 K": [0.0025, 0.025, 0.25, 2.4], "600 K": [0.002, 0.02, 0.2, 2.0], "900 K": [0.0017, 0.017, 0.17, 1.7]}, "fermi_level_below_the_valence_band_top_eV": {"300 K": [-0.21, -0.15, -0.09, -0.03], "600 K": [-0.47, -0.35, -0.23, -0.11], "900 K": [-0.74, -0.57, -0.39, -0.21]}, "conductivity_mass_in_electron_masses": {"300 K": [11, 11, 11, 12], "600 K": [14, 14, 14, 14], "900 K": [16, 16, 16, 16]}, "seebeck_mass_in_electron_masses": {"300 K": [21, 22, 21, 21], "600 K": [17, 17, 17, 16], "900 K": [13, 13, 13, 13]}, "highest_power_factor_over_relaxation_time_1e10_W_per_m_K2_s": {"300 K": 21, "600 K": 24, "900 K": 24}, "doping_at_that_power_factor_per_cm3": {"300 K": 1e+21, "600 K": 1e+21, "900 K": 1e+21}, "seebeck_coefficient_at_that_power_factor_microvolt_per_K": {"300 K": 296, "600 K": 350, "900 K": 372}, "gap_of_these_bands_eV": 9.29}, "structure": {"cell": {"a": 8.986}, "sites": [["Cs", "8c", 0.25, 0.25, 0.25], ["Na", "4a", 0, 0, 0], ["Er", "4b", 0.5, 0.5, 0.5], ["F", "24e", 0.2608, 0, 0]], "relaxed_in": "r²SCAN", "starting_structure": "a calculated one from the Materials Project"}, "ground_state": {"method": "r²SCAN", "program": "our DFT code", "energy_above_hull_meV_per_atom": 0, "magnetic_order_without_4f_moments": "none"}, "notes_on_the_results": {"notes": ["The holes are so heavy that they may hop rather than move in bands, which the calculation assumes.", "The bands are r²SCAN's, corrected by a fit to HSE06's own levels at 43 k-points. Near the edges the fit misses a point that is left out of it by about 4 meV, on average.", "The bands have a gap of 9.29 eV, against a gap of 8.09 eV in r²SCAN. The 4f electrons of Er are held in the core. That leaves out their moments, which would scatter the carriers, and their levels, which may lie in the gap and trap them.", "Within 0.3 eV of their top, the valence bands have maxima at a point near k = (0.17, 0.17, 0) (one valley), at a point near k = (0.11, 0.11, 0.11) (one valley), at Γ (one valley, shared by 4 bands, 0.02 eV lower), at a point near k = (1, 0.24, 0.24) (3 valleys, 0.02 eV lower) and further off at other points. Here k is in the reciprocal axes of the conventional cell. Valleys with a barrier of under 15 meV between them count as one.", "These bands leave out spin–orbit coupling, which our DFT code can't give with the PAW files that we made to hold 4f in the core. It would change the coefficient wherever it splits or moves a band's edge. In VASP's r²SCAN, the bands have a gap of 8.06 eV with it, and a gap of 8.10 eV without.", "The highest power factor is sought among the dopings of 10¹⁷ to 10²¹ per cm³ that give the coefficient the carriers' own sign, and leave the Fermi level within 0.5 eV of the gap. At 300, 600 and 900 K it is still rising at one of those limits."]}, "run_times": {"this_property": ["Our DFT code, r²SCAN single point with band energies, 5 runs (10 atoms, 4×4×4 k-mesh): from 5 s (bands at 16 k-points) to 10 s (bands at 45 k-points) on 4 vCPUs (AMD EPYC), summing to 31 s.", "Gaussian-process model of a hybrid's correction to the bands, 3 runs: 1 to 2 s each on 4 vCPUs (Intel Xeon), summing to 5 s.", "Our DFT code, HSE06 single point with band energies, 2 runs (10 atoms, 3×3×3 k-mesh, light settings): 45 s (bands at 11 k-points) and 64 s (bands at 28 k-points) on 16 vCPUs (AMD EPYC).", "BoltzTraP2, band interpolation and Boltzmann transport (10 atoms, 18 bands, 46 irreducible k-points): 9 s on 4 vCPUs (Intel Xeon).", "BoltzTraP2, band interpolation and search for valleys (10 atoms, 18 bands, 46 irreducible k-points): 3 s on 4 vCPUs (Intel Xeon).", "Together these used 32 vCPU-minutes."]}}